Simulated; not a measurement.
{"formula": "BaNi2In9", "space_group": "P6/mmm", "property": "relaxed structure and formation energy", "method": {"name": "r²SCAN", "program": "dft", "known_error": "On alloys and other crystals with few anions or none in our tests, it missed measured formation enthalpies by 0.05 eV per atom and volumes by 1.5% on average. Its competing phases and elements may have used any of our builds. Put on one zero, their energies agreed within 0.13 meV per atom in nine of ten, but about one magnetic run in fifty ended in another state."}, "notes": ["A learned potential took the relaxation's first steps, and DFT finished it. No distortion of lower symmetry was looked for, except any that an order of spins or orbitals brings, so the crystal may be unstable against one.", "The hull is built from a list of measured and predicted phases of these elements, in the same method. Most of those were relaxed by a learned potential and then loosely by DFT, which in a few left the potential's cell as it was.", "In our tests the cohesive energies of 22 transition metals missed by 0.4 eV per atom on average, and a compound carries its elements' errors in proportion.", "The states at the Fermi level are averaged over about 0.1 eV.", "A label such as In1 counts that element's sites, in the structure's order.", "The formation energy is relative to bcc Ba, ferromagnetic fcc Ni and tetragonal In.", "Our list of phases has no other structure of this formula, so none was compared."], "values": {"formation_energy_eV_per_atom": -0.27, "energy_above_hull_meV_per_atom": 46, "cohesive_energy_eV_per_atom": 3.01, "band_gap_eV": 0.0, "states_at_fermi_level_per_eV_per_atom": 0.41, "unenhanced_sommerfeld_coefficient_mJ_per_K2_per_mol_of_atoms": 0.98, "density_g_per_cm3": 7.41, "volume_Å3_per_atom": 24.06, "magnetic_order": "none", "dimensions_of_bonding": 3, "is_polar": false, "nearest_neighbours_Å": {"Ni–In": 2.52, "Ba–In": 3.85}, "neighbours": {"Ba": "12 In at 3.85 Å and 2 Ba at 4.36 Å", "Ni": "9 In (3 at 2.52 and 6 at 2.88 Å)", "In1": "2 Ni at 2.52 Å (180° apart) and 8 In at 3.15 Å", "In2": "2 Ni at 2.88 Å, 8 In (4 at 3.15, 2 at 3.17 and 2 at 3.25 Å) and 2 Ba at 3.85 Å"}, "lowest_mixture_of_other_formulas": [{"formula": "Ni3In7", "space_group": "Im-3m", "share_of_atoms": 0.556, "formation_energy_eV_per_atom": -0.183, "structure_is_from": "the Materials Project"}, {"formula": "BaIn4", "space_group": "I4/mmm", "share_of_atoms": 0.37, "formation_energy_eV_per_atom": -0.513, "structure_is_from": "the Materials Project"}, {"formula": "BaIn7", "space_group": "P4/mmm", "share_of_atoms": 0.074, "formation_energy_eV_per_atom": -0.326, "structure_is_by_analogy": true}], "energy_above_that_mixture_meV_per_atom": 46}, "structure": {"cell": {"a": 8.74, "c": 4.364}, "sites": [["Ba", "1a", 0, 0, 0], ["Ni", "2c", "1/3", "2/3", 0], ["In", "3f", 0.5, 0, 0], ["In", "6m", 0.2094, 0.4188, 0.5]], "relaxed_in": "r²SCAN", "before_relaxation": {"source": "a calculated one, made by putting other elements into a structure from the Materials Project or the Crystallography Open Database and relaxing it with the learned potential PET-OMat", "space_group": "P6/mmm", "cell": {"a": 8.861, "c": 4.407}, "sites": [["Ba", "1a", 0, 0, 0], ["Ni", "2c", "1/3", "2/3", 0], ["In", "3f", 0.5, 0, 0], ["In", "6m", 0.209, 0.418, 0.5]]}}, "notes_on_the_results": {"notes": ["The relaxed crystal is itself among the listed phases, one built by analogy.", "No lower state came from starting with parallel or opposed spins."]}, "run_times": {"relaxation_and_ground_state": ["The learned potential PET-OMat, first guess at the structure, which DFT may not use (12 atoms): 8 s on 4 vCPUs (AMD EPYC).", "r²SCAN single point, 9 runs: from 6 s (12 atoms, 128 k-points, light settings) to 63 s (24 atoms, 4×4×4 k-mesh, spin-polarised, light settings) on 4 vCPUs, summing to 2.9 min.", "r²SCAN single point (24 atoms, 64 k-points, spin-polarised, light settings): 37 s on 16 vCPUs (AMD EPYC).", "r²SCAN relaxation (12 atoms, 225 k-points, 5 steps): 18 s on 4 vCPUs (AMD EPYC 9R45).", "r²SCAN single point with band energies (12 atoms, 225 k-points, bands at 98 k-points): 68 s on 4 vCPUs (Intel Xeon Platinum 8375C).", "Together these used 28 vCPU-minutes."]}}